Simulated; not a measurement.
{"formula": "KMo2O2(PO4)(P2O7)", "space_group": "C2/c", "property": "electric field gradients and quadrupole couplings", "method": {"name": "r²SCAN+U (U = 2.7 eV on Mo)", "program": "dft", "known_error": "In our tests on 74 crystals, none a known magnet or with a U, 83 quadrupole couplings lay typically 10% from the measured ones, but small ones can be far off, and in four salts with nearly degenerate d orbitals Fe's Mössbauer splittings were mostly 1.6 to 3 times too large."}, "notes": ["The gradients are for atoms at rest. Vzz is the tensor's principal value of largest size. A coupling is the size of eQVzz/h, for the isotope's tabulated quadrupole moment Q (Stone, IAEA, INDC(NDS)-0833, 2021). A site's number counts its element's sites in the structure's order.", "The gradients are those of the magnetic state, whose order, uneven filling of the orbitals or slight distortion can give a site a gradient or an asymmetry that the structure's symmetry forbids. Where it makes a site's atoms differ, the largest is given. An NQR line leaves out the hyperfine field of that order, which would split it.", "The remaining notes are on the crystal's structure and ground state.", "The gap in r²SCAN+U may be too narrow, but a U on Mo or W can also open a gap in a crystal that is really a metal.", "r²SCAN+U can choose the wrong magnetic order, or give one to a crystal that really has none.", "A U can give moments to a compound with one d electron that really has none, as it does the metal SrVO₃, and VO₂, whose ions really pair."], "caution": "Some of these results are doubtful; see the notes after them.", "values": {"sites": {"K": {"Vzz_1e21_V_per_m2": -3.23, "asymmetry": 0.16, "Vzz_axis": "at 22° to its shortest bond (to O)", "isotope": "39K", "quadrupole_coupling_size_MHz": 4.71, "highest_NQR_line_MHz": 2.37}, "Mo": {"Vzz_1e21_V_per_m2": 8.67, "asymmetry": 0.14, "isotope": "95Mo", "quadrupole_coupling_size_MHz": 4.61, "highest_NQR_line_MHz": 1.38}, "P1": {"Vzz_1e21_V_per_m2": 0.62, "asymmetry": 0.98}, "P2": {"Vzz_1e21_V_per_m2": 5.42, "asymmetry": 0.62}, "O1": {"Vzz_1e21_V_per_m2": 12.5, "asymmetry": 0.58, "isotope": "17O", "quadrupole_coupling_size_MHz": 7.74, "highest_NQR_line_MHz": 2.2}, "O2": {"Vzz_1e21_V_per_m2": 10.6, "asymmetry": 0.34, "isotope": "17O", "quadrupole_coupling_size_MHz": 6.57, "highest_NQR_line_MHz": 1.93}, "O3": {"Vzz_1e21_V_per_m2": 9.63, "asymmetry": 0.34, "isotope": "17O", "quadrupole_coupling_size_MHz": 5.96, "highest_NQR_line_MHz": 1.75}, "O4": {"Vzz_1e21_V_per_m2": 8.94, "asymmetry": 0.28, "isotope": "17O", "quadrupole_coupling_size_MHz": 5.53, "highest_NQR_line_MHz": 1.64}, "O5": {"Vzz_1e21_V_per_m2": 9.89, "asymmetry": 0.35, "isotope": "17O", "quadrupole_coupling_size_MHz": 6.12, "highest_NQR_line_MHz": 1.8}, "O6": {"Vzz_1e21_V_per_m2": 10.2, "asymmetry": 0.17, "isotope": "17O", "quadrupole_coupling_size_MHz": 6.33, "highest_NQR_line_MHz": 1.89}, "O7": {"Vzz_1e21_V_per_m2": -4.11, "asymmetry": 0.13, "isotope": "17O", "quadrupole_coupling_size_MHz": 2.54, "highest_NQR_line_MHz": 0.76}}}, "structure": {"cell": {"a": 10.799, "b": 14.078, "c": 8.886, "beta": 126.53}, "sites": [["K", "4c", 0.25, 0.25, 0], ["Mo", "8f", 0.2453, 0.0804, 0.671], ["P", "4e", 0, 0.9892, 0.25], ["P", "8f", 0.0572, 0.2955, 0.4391], ["O", "4e", 0, 0.2393, 0.25], ["O", "8f", 0.0522, 0.0515, 0.4188], ["O", "8f", 0.0872, 0.3429, 0.0986], ["O", "8f", 0.1255, 0.2258, 0.5965], ["O", "8f", 0.1337, 0.0746, 0.7926], ["O", "8f", 0.1713, 0.3701, 0.4655], ["O", "8f", 0.1748, 0.4732, 0.7698]], "relaxed_in": "r²SCAN+U (U = 2.7 eV on Mo)", "starting_structure": "a measured one from the Crystallography Open Database"}, "ground_state": {"method": "r²SCAN+U", "program": "dft", "energy_above_hull_meV_per_atom": 0, "magnetic_order": "ferromagnetic", "kind_of_order_is_decided_in_this_method": false}, "notes_on_the_results": {"notes": ["Where the asymmetry is near 1, Vzz's sign and axis say little.", "The remaining notes are on the crystal's structure and ground state.", "The magnetic order is undecided, since the lowest states are too close to rank with confidence.", "The gap depends on the order: in r²SCAN+U and on the same k-points, another state, with opposed spins and no net moment, has a gap that is 0.13 eV wider.", "The electrons with a U may settle in several states, and this is the lowest that a search found in this cell."]}, "run_times": {"this_property": ["r²SCAN+U single point with electric field gradients (38 atoms, 96 k-points, spin-polarised): 76 s on 16 vCPUs (AMD EPYC)."]}}